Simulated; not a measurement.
{"formula": "PbSnTe2", "space_group": "R-3m", "property": "surface energy and band edges", "of": {"face": "(0 0 0 1)", "termination": "half a plane of Sn, with Te at 1.79 Å beneath it as cut"}, "method": {"name": "r²SCAN+rVV10 on a slab, with HSE06 for the band edges that are marked so", "program": "dft", "known_error": "In our tests on ten faces, ionisation energies were on average 0.4 eV off in HSE06 and 0.8 in r²SCAN, and up to 1.1 and 1.7 too low (MgO), and seven faces' affinities 0.3 and 0.4 eV off on average, and up to 0.9 and 1.2; the surface energy is untested."}, "notes": ["The cut leaves half of one plane on each side, and a face that ends in a whole plane can have very different values.", "The cut breaks 16.8 Sn–Te (3.17 Å) bonds per nm², for the two new faces together.", "The slab is bare and stoichiometric. A learned potential (PET-OMat) chose its cut and starting positions, from which r²SCAN+rVV10 relaxed it, with its middle held. A reconstruction may have been missed.", "The remaining notes are on the crystal's structure and ground state.", "Without spin–orbit coupling, the gap in r²SCAN+rVV10 of a compound of Pb, Bi or Po can be far wider than the real one, as it is in PbTe and Bi₂Te₃.", "With spin–orbit coupling a gap in r²SCAN+rVV10 is usually too narrow, so it needn't be nearer the real one than the gap without."], "caution": "Some of these results are doubtful; see the notes after them.", "values": {"surface_energy_J_per_m2": 0.42, "ionisation_energy_eV": 4.3, "electron_affinity_eV": 3.77, "ionisation_energy_hse06_eV": 4.34, "electron_affinity_hse06_eV": 3.68, "gap_at_face_eV": 0.52, "tensile_surface_stress_averaged_over_directions_N_per_m": 0.3, "outer_atoms_move_out_from_slab_middle_A": {"Sn": -0.37}}, "structure": {"cell": {"a": 4.534, "c": 22.218}, "sites": [["Pb", "3a", 0, 0, 0], ["Sn", "3b", 0, 0, 0.5], ["Te", "6c", 0, 0, 0.2473]], "relaxed_in": "r²SCAN+rVV10", "starting_structure": "a calculated one from the Materials Project", "slab": {"atoms": 24, "thickness_A": 22.2, "surface_cell": {"a": 4.53, "b": 7.85, "gamma": 90.0}}}, "ground_state": {"method": "r²SCAN+rVV10", "program": "dft", "energy_above_hull_meV_per_atom": 5, "magnetic_order": "none"}, "notes_on_the_results": {"notes": ["The values leave out spin–orbit coupling, which takes the crystal's gap from 0.52 to 0.00 eV, and can move both band edges. If it inverts the bands, the real face may have states that cross the gap.", "Another cut of this face gives 0.47 J/m²."]}, "run_times": {"this_property": ["The learned potential PET-OMat, first guess at the structure, which DFT may not use (4 atoms): 14 s on 4 vCPUs (AMD EPYC).", "The learned potential PET-OMat, screening and relaxations of candidate slabs, 3 runs (at most 128 atoms): from 17 s (1 face) to 92 s (13 faces) on 16 vCPUs, summing to 2.2 min.", "r²SCAN+rVV10 relaxation in a fixed cell (20 atoms, 15 k-points, cell with vacuum, 5 steps): 34 s on 4 vCPUs (AMD EPYC 9R45).", "r²SCAN+rVV10 relaxation in a fixed cell, 9 runs (cell with vacuum): from 13 s (24 atoms, 15 k-points, 5 steps) to 50 s (48 atoms, 9 k-points, 5 steps) on 16 vCPUs (AMD EPYC), summing to 3.9 min.", "r²SCAN+rVV10 single point, 7 runs: from 11 s (4 atoms, 308 k-points) to 43 s (20 atoms, 28 k-points, cell with vacuum) on 4 vCPUs, summing to 2.5 min.", "r²SCAN+rVV10 single point, 11 runs (cell with vacuum): from 13 s (24 atoms, 28 k-points) to 58 s (48 atoms, 16 k-points) on 16 vCPUs (AMD EPYC), summing to 4.3 min.", "r²SCAN+rVV10 single point with band energies, 5 runs (cell with vacuum): from 32 s (28 atoms, 28 k-points, bands at 18 k-points) to 94 s (48 atoms, 16 k-points, bands at 17 k-points) on 16 vCPUs (AMD EPYC), summing to 4.8 min.", "r²SCAN+rVV10 single point with band energies, 2 runs (4 atoms, bands at 1 k-point): 4 s (108 k-points) and 6 s (196 k-points) on 4 vCPUs (AMD EPYC).", "HSE06 single point with band energies (4 atoms, 108 k-points, bands at 1 k-point): 16 s on 16 vCPUs (AMD EPYC).", "HSE06 single point, 5 runs (cell with vacuum): from 7.0 min (16 atoms, 12 k-points) to 98 min (32 atoms, 6 k-points) on 16 vCPUs (AMD EPYC), summing to 3.4 h.", "Together these used 59 vCPU-hours.", "These runs were for 5 cuts of its faces together."]}}